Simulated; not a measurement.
{"formula": "Ca2Au3ZnGe4", "space_group": "P-4m2", "property": "relaxed structure and formation energy", "method": {"name": "r²SCAN", "program": "our DFT code", "known_error": "On alloys and other crystals with few anions or none in our tests, it missed measured formation enthalpies by 0.05 eV per atom and volumes by 1.5% on average. Its competing phases and elements may have used any of our builds. Put on one zero, their energies agreed within 0.13 meV per atom in nine of ten, but about one magnetic run in fifty ended in another state."}, "notes": ["A learned potential took the relaxation's first steps, and DFT finished it. No distortion of lower symmetry was looked for, except any that an order of spins or orbitals brings, so the crystal may be unstable against one.", "The values with spin–orbit coupling rest on a further run, with no atom moved. All the others leave it out. In our tests on six compounds, our DFT code and VASP differed by 0.01 eV per atom on average in the coupling's effect on the formation energy.", "The hull is built from a list of measured and predicted phases of these elements, in the same method. Most of those were relaxed by a learned potential and then loosely by DFT, which in a few left the potential's cell as it was.", "In our tests the cohesive energies of 22 transition metals missed by 0.4 eV per atom on average, and a compound carries its elements' errors in proportion.", "The states at the Fermi level are averaged over about 0.1 eV.", "A label such as Au1 counts that element's sites, in the structure's order.", "The formation energy is relative to fcc Ca, fcc Au, hcp Zn and diamond Ge.", "Our list of phases has no other structure of this formula, so none was compared."], "values": {"formation_energy_eV_per_atom": -0.456, "energy_above_hull_meV_per_atom": 63, "cohesive_energy_eV_per_atom": 3.6, "band_gap_eV": 0.0, "states_at_fermi_level_per_eV_per_atom": 0.31, "unenhanced_sommerfeld_coefficient_mJ_per_K2_per_mol_of_atoms": 0.73, "density_g_per_cm3": 8.51, "volume_Å3_per_atom": 20.04, "magnetic_order": "none", "formation_energy_with_spin_orbit_eV_per_atom": -0.474, "band_gap_with_spin_orbit_eV": 0.0, "states_at_fermi_level_with_spin_orbit_per_eV_per_atom": 0.3, "dimensions_of_bonding": 3, "is_polar": false, "nearest_neighbours_Å": {"Au–Ge": 2.49, "Zn–Ge": 2.6, "Ca–Ge": 3.21}, "neighbours": {"Ca": "8 Ge (4 at 3.21 and 4 at 3.60 Å), 6 Au (4 at 3.26 and 2 at 3.42 Å) and 2 Zn at 3.42 Å [1 more Ge at 4.22 Å]", "Au1": "4 Ge at 2.60 Å, 4 Zn at 2.99 Å and 4 Ca at 3.42 Å", "Au2": "5 Ge (1 at 2.49 and 4 at 2.65 Å) and 4 Ca at 3.26 Å", "Zn": "4 Ge at 2.60 Å, 4 Au at 2.99 Å and 4 Ca at 3.42 Å", "Ge1 and Ge2": "4 Au at 2.65 Å, 4 Ge at 2.99 Å and 4 Ca at 3.60 Å [distorted cuboctahedron]", "Ge3": "3 Au (1 at 2.49 and 2 at 2.60 Å), 2 Zn at 2.60 Å and 4 Ca at 3.21 Å"}, "lowest_mixture_of_other_formulas": [{"formula": "CaAuGe", "space_group": "Pnma", "share_of_atoms": 0.6, "formation_energy_eV_per_atom": -0.788, "structure_is_from": "the Materials Project"}, {"formula": "AuZn", "space_group": "P2_13", "share_of_atoms": 0.2, "formation_energy_eV_per_atom": -0.232, "structure_is_by_analogy": true}, {"formula": "Ge", "share_of_atoms": 0.2}], "energy_above_that_mixture_meV_per_atom": 63}, "structure": {"cell": {"a": 4.224, "c": 11.231}, "sites": [["Ca", "2g", 0, 0.5, 0.24], ["Au", "1a", 0, 0, 0], ["Au", "2g", 0, 0.5, 0.6432], ["Zn", "1b", 0.5, 0.5, 0], ["Ge", "1c", 0.5, 0.5, 0.5], ["Ge", "1d", 0, 0, 0.5], ["Ge", "2g", 0, 0.5, 0.8646]], "relaxed_in": "r²SCAN", "before_relaxation": {"source": "a calculated one from the Alexandria database", "space_group": "P-4m2", "cell": {"a": 4.314, "c": 11.185}, "sites": [["Ca", "2g", 0, 0.5, 0.2406], ["Au", "1a", 0, 0, 0], ["Au", "2g", 0, 0.5, 0.642], ["Zn", "1b", 0.5, 0.5, 0], ["Ge", "1c", 0.5, 0.5, 0.5], ["Ge", "1d", 0, 0, 0.5], ["Ge", "2g", 0, 0.5, 0.8658]]}}, "notes_on_the_results": {"notes": ["The AuZn in the mixture lies 10 meV per atom below a measured form, which is in space group Pm-3m (COD 1510322).", "No lower state came from starting with parallel spins."]}, "run_times": {"relaxation_and_ground_state": ["The learned potential PET-MAD, first guess at the structure, which DFT may not use (10 atoms): 15 s on 4 vCPUs (AMD EPYC).", "Our DFT code, r²SCAN single point, 5 runs (10 atoms): from 11 s (196 k-points, light settings) to 29 s (196 k-points, spin-polarised, light settings) on 4 vCPUs (AMD EPYC), summing to 1.8 min.", "Our DFT code, r²SCAN relaxation, 2 runs (10 atoms, 5 steps): 9 s (196 k-points) and 20 s (432 k-points) on 16 vCPUs.", "Our DFT code, r²SCAN single point with band energies (10 atoms, 256 k-points, bands at 121 k-points): 16 s on 16 vCPUs (AMD EPYC).", "Our DFT code, r²SCAN single point with density of states (10 atoms, 147 k-points, 1,176-point k-mesh for the density of states): 17 s on 16 vCPUs (AMD EPYC).", "Our DFT code, r²SCAN+SOC single point with density of states (10 atoms, 147 k-points, 1,176-point k-mesh for the density of states): 29 s on 16 vCPUs (AMD EPYC).", "Together these used 32 vCPU-minutes."]}}